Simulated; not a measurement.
{"property": "adsorption energy", "adsorbate": "AlMe3", "adsorbate_name": "trimethylaluminium", "adsorbate_formula": "C3H9Al", "surface": "α-quartz SiO₂(0001) with 9.7 geminal silanols per nm²", "series": ["Adsorption of the methylaluminium chlorides on α-quartz SiO₂(0001) with 9.7 geminal silanols per nm², changing the number of Cl", "Adsorption of compounds of Al on α-quartz SiO₂(0001) with 9.7 geminal silanols per nm², changing the ligands", "Adsorption of the compounds MMe3 on α-quartz SiO₂(0001) with 9.7 geminal silanols per nm², changing the central atom M", "Adsorption of AlMe3 on hydroxylated SiO₂, changing its form and face", "Adsorption of AlMe3 on α-quartz SiO₂(0001), changing how the surface is ended"], "definition": "The energy of the slab with one adsorbate, less those of the relaxed clean slab and the free adsorbate, so that a negative one means binding. It has no zero-point, thermal or spin–orbit term.", "method": "Plane-wave PAW DFT, with a dipole correction and Gaussian smearing of 0.01 eV, extrapolated to none. r²SCAN+rVV10 relaxed the slabs at a cutoff of 570 eV with the Γ point. rev-vdW-DF2, RPBE-D3, HSE06-D3 and ωB97M-V are self-consistent single points on those structures, at 510 eV (570 for ωB97M-V). D3 is the dftd3 library's, with zero damping for RPBE and Becke–Johnson damping for HSE06. The free adsorbate is in a box, at Γ, relaxed from a conformer that the learned potential OrbMol chose. The DFT code's cutoffs are the middle of a smooth edge, and its single points have its search for lower electronic states. The slab's runs have no spin, and that with the adsorbate was tested for a magnetic state.", "slab": "The slab was cut from the bulk crystal, with five planes of Si. Its lowest layers are held at the bulk's places, and their cut bonds are capped with OH. Its top was annealed with the learned potential PET-MAD-S 1.6, and r²SCAN+rVV10 then chose among several forms. Its cell has 35 Si, 84 O and 28 H, and one adsorbate on one side, which is 0.70 per nm².", "search": "The learned potential PET-MAD with D3 and another learned potential proposed poses from 240 starts and 56 further moves. DFT took a few steps in 10 trials, and went on to relax 3. The search was for the whole molecule, and didn't look for its reactions, whose products may lie much lower. Starts were put in contact, so a barrier may lie between the gas and a structure here.", "known_errors": "Against 14 measured energies of small molecules on hydroxylated silica, r²SCAN+rVV10 failed our check. It missed them by 0.51 eV on average (95% of their mean), mostly binding too strongly, and changes between like cases by 0.30 eV (326%). The other methods' errors in the energies were 83% in rev-vdW-DF2, 78% in RPBE-D3, 101% in HSE06-D3 and 93% in ωB97M-V. All but one of those cases set a powder against the best site of a small patch of glass, which has deep hollows and strained Si. They leave out additions across a Si–O bond, by a rule made after the first results. On quartz, the one crystal, r²SCAN+rVV10's error was 5%. None of those adsorbates had Al. In 76 adsorptions of molecules on silicon and, less often, its oxide and nitride, mostly weak ones, the mean differences from our values corrected to CCSD(T) were 8% (0.05 eV) for r²SCAN+rVV10, 10% for rev-vdW-DF2, 12% for ωB97M-V, 15% for RPBE-D3 and 17% for HSE06-D3. In 70 random cases, two searches that were at least as thorough as this one differed by over 0.05 eV in five (by up to 1.2 eV, or about 50%), and in a sixth only one of them found a minimum with the molecule whole. So a lower structure is missed in a few per cent or more. In 25 cases, 1.3 to 2 times the area moved the energy by 0.02 eV on average (1%), and 0.19 at most. In 27 cases on nine crystalline faces, a slab half as thick again moved it by 0.01 eV on average (1%) and 0.08 at most, but on rutile TiO₂(110) the thickness moved it by up to 0.3 eV (12%).", "notes": ["The energies count from a single molecule, but its vapour can be largely dimers or larger clusters, from which it would bind less strongly."], "adsorption_energy_eV": {"r²SCAN+rVV10": -1.05, "rev-vdW-DF2": -0.83, "RPBE-D3": -0.71, "HSE06-D3": -1.01, "ωB97M-V": -0.99}, "agreement": "The 5 functionals agree on the sign. They span 0.34 eV, or 32% of r²SCAN+rVV10's value.", "the_same_from_half_of_Al2Me6_eV": {"r²SCAN+rVV10": -0.49, "rev-vdW-DF2": -0.39, "RPBE-D3": -0.3, "HSE06-D3": -0.48, "ωB97M-V": -0.5}, "log10_of_the_desorption_rate_per_s": {"about": "Only an estimate, which takes the binding energy for the barrier. Its prefactor of 1e16 per second is assumed, and could be off by two or three powers of ten. Each 0.1 eV of error in the energy is about another, and r²SCAN+rVV10 mostly binds too strongly, so the true rate is probably higher, and may lie outside the range. A reaction may come first.", "150 °C": {"r²SCAN+rVV10": 3, "range_over_the_functionals": [3, 8]}, "300 °C": {"r²SCAN+rVV10": 7, "range_over_the_functionals": [7, 10]}}, "in_r²SCAN+rVV10": {"geometry": {"about": "A bond here is a distance within 0.4 Å of the sum of two covalent radii, or 0.3 Å with H.", "binding": "Its Al is bonded to 1 O of the surface.", "bonds_to_the_surface": {"adsorbate Al (which had bonds to 3 C) to surface O (which had bonds to 1 H and 1 Si)": {"ang": [2.0], "bond_index_ICOBI": [0.34]}}, "height_of_its_lowest_Al_over_the_outermost_O_ang": 1.93, "its_most_changed_bonds_free_and_adsorbed_ang": {"Al–C": [[1.953, 2.003], [1.953, 1.982], [1.953, 1.962]]}, "angles_free_and_adsorbed_deg": {"at its bonded Al": [[120.0, 120.0, 120.0], [115.2, 116.1, 118.4]]}, "largest_move_in_the_slab_but_for_H_ang": {"O": 0.45}, "shortest_distance_to_its_periodic_images_ang": 8.17}, "parts_of_the_energy_eV": {"straining_the_slab": 0.35, "straining_the_adsorbate": 0.29, "joining_the_two_in_those_shapes": -1.69}, "rVV10's_term_within_the_whole_eV": -0.32, "bader_charges_e": {"net_on_the_adsorbate's_atoms": 0.05, "at_its_closest_bonds_before_and_after": {"adsorbate Al (which had bonds to 3 C)": [2.35, 2.41], "surface O (which had bonds to 1 H and 1 Si)": [-1.5, -1.57]}}, "dipole_of_the_free_adsorbate_debye": 0.0, "shift_of_the_vacuum_level_on_adsorption_eV": 0.32, "structure": {"about": "In Å, from the slab's nearest atom, with z along the outward normal.", "cell_ang": [[12.878, 0.0, 0.0], [-6.439, 11.153, 0.0], [0.0, 0.0, 30.0]], "adsorbate": ["Al 0.56 0.13 1.91", "C -1.12 -0.33 2.82", "H -1.02 -0.33 3.91", "H -1.48 -1.33 2.55", "H -1.92 0.38 2.58", "C 1.20 2.00 2.00", "H 0.40 2.68 2.32", "H 1.59 2.40 1.06", "H 2.01 2.11 2.73", "C 1.97 -1.29 1.96", "H 2.91 -1.04 2.48", "H 1.54 -2.11 2.54", "H 2.24 -1.74 1.00"], "nearest_atoms_of_the_slab": ["O 0.00 0.00 0.00", "H 3.01 0.22 0.86", "H 3.78 2.33 0.08", "H -0.26 -0.96 -0.16", "O 0.87 2.04 -1.40", "O 1.82 -2.65 -1.40", "H 4.64 -2.50 -0.01", "O 3.61 0.61 0.21", "H 1.49 5.12 0.17", "H -1.36 -2.82 0.02", "O 4.14 3.20 -0.16", "O -1.38 2.27 0.00", "H -0.95 3.94 0.01", "O -0.42 -2.57 -0.03", "H 3.31 -4.40 0.13", "Si -0.47 1.29 -0.91", "H -2.33 2.05 0.05", "O 5.06 -1.64 -0.21", "Si 4.34 -0.36 -0.87", "Si 0.55 -3.54 -0.94", "O 2.44 5.33 0.12", "Si 3.35 4.41 -0.88", "O 4.27 -4.21 0.10", "O 1.23 -4.76 -0.14", "O -0.52 4.80 -0.18", "O 3.32 -0.68 -2.10", "O 2.41 4.00 -2.13", "Si 2.29 -1.78 -2.68"]}}, "orbital_levels_from_the_vacuum_eV": {"about": "A thin slab's edges differ from a thick crystal's, and may be those of either face. An empty level within 1.2 eV of the vacuum is left out.", "r²SCAN+rVV10": {"clean_slab_over_the_whole_zone": {"highest_filled": -8.37, "lowest_empty": -1.91}, "free_adsorbate": {"highest_filled": -6.51}, "with_the_adsorbate_on_the_mesh": {"highest_filled": -6.34, "lowest_empty": -2.2, "shares_of_those_on_the_adsorbate": [0.97, 0.01]}}, "HSE06": {"clean_slab_over_the_whole_zone": {"highest_filled": -9.29, "lowest_empty": -1.64}, "free_adsorbate": {"highest_filled": -7.15}, "with_the_adsorbate_on_the_mesh": {"highest_filled": -6.96, "lowest_empty": -1.93, "shares_of_those_on_the_adsorbate": [0.97, 0.01]}}}, "runs_below": "They are those on the slab with its adsorbate, and any that ran out of memory. The references' had like inputs, and are left out with their warnings. The first steps were stopped after six on purpose, which the DFT code can call a failure.", "run_times": ["relaxations with a learned potential, and not DFT, 2 runs (160 atoms): 1 to 19 s each on one shared H100.", "anneals by molecular dynamics, and relaxations with a learned potential, and not DFT (160 atoms): 10 s on one shared H100.", "search for poses with the learned potential PET-MAD-S 1.6.0 and D3 (160 atoms): 1,719 s on 16 vCPUs (AMD EPYC).", "r²SCAN+rVV10 first steps from several poses in the DFT code, 3 runs (160 atoms): 131 to 346 s each on 8 vCPUs (AMD EPYC).", "r²SCAN+rVV10 relaxation, 3 runs (160 atoms): 30 to 230 s each on 8 vCPUs (AMD EPYC).", "r²SCAN+rVV10 single point, 2 runs (160 atoms): 91 to 169 s each on 8 vCPUs (AMD EPYC).", "rev-vdW-DF2 and RPBE single points (160 atoms): 35 s on 8 vCPUs (AMD EPYC).", "HSE06 single point (160 atoms): 17 s on one H200.", "ωB97M-V single point (160 atoms): 22 s on one H200.", "run in the DFT code that needed more memory: 50 s on 8 vCPUs (AMD EPYC)."]}